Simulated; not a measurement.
{"formula": "K3AmAs2S8", "space_group": "C2/c", "property": "magnetic ordering temperature, exchange couplings and magnons", "method": {"name": "r²SCAN+rVV10 fit to collinear orders' energies, with a classical Monte Carlo", "program": "The DFT code and UppASD 6.0.2", "known_error": "Our tests had too few crystals with such spins to give its error."}, "notes": ["These values belong to the calculated collinear order, which may well not be the real one, and another order would have others.", "The couplings are from the energies of collinear orders, with the relaxed crystal held. 12 runs were made, in cells of up to 56 atoms. The k-meshes have 16 to 36 points.", "The Curie–Weiss temperature is much rougher than an ordering temperature, and can have the wrong sign where couplings compete.", "With the same couplings, quantum spins S would have mean-field and Curie–Weiss temperatures (S + 1)/S times as large as these classical ones.", "The remaining notes are on the crystal's structure and ground state.", "Nearly all the compounds of Am from which the hull is built are copies of like elements' compounds, so a missing competing phase is likelier than usual.", "A partly filled 5f shell has several states in r²SCAN, and a calculation can end in one that is up to 0.1 eV per atom above the lowest, with another gap and another ranking of the magnetic orders. In our tests against measurement, r²SCAN bound trivalent americium too weakly, by about 0.8 eV for each Am atom, and tetravalent by 0.4. So it can make americium divalent where it really isn't.", "The ground state's moments on americium are the spins alone, without the orbital moments that spin–orbit coupling brings. In trivalent americium, the usual kind, the orbital moment cancels the spin, so americium may really have no moment.", "r²SCAN puts the filled 5f levels of americium too high and the empty ones too low, so the real gap may be much wider than r²SCAN's.", "The ground state's two gaps alone don't show whether spin–orbit coupling has inverted the bands.", "r²SCAN+rVV10 can choose the wrong magnetic order, or give one to a crystal that really has none."], "caution": "Some of these results are doubtful; see the notes after them.", "values": {"curie_temperature_K": null}, "structure": {"cell": {"a": 10.346, "b": 18.682, "c": 8.816, "beta": 117.1}, "sites": [["K", "4a", 0, 0, 0], ["K", "4e", 0, 0.2352, 0.25], ["K", "4e", 0, 0.4976, 0.25], ["Am", "4e", 0, 0.7431, 0.25], ["As", "8f", 0.2165, 0.3784, 0.1089], ["S", "8f", 0.0156, 0.357, 0.5133], ["S", "8f", 0.1832, 0.1763, 0.6461], ["S", "8f", 0.2034, 0.1701, 0.0573], ["S", "8f", 0.247, 0.009, 0.8695]], "relaxed_in": "r²SCAN+rVV10", "starting_structure": "a guess, made by putting other elements into another crystal's structure, with its cell estimated from like compounds, by learned potentials and a fit to DFT's volumes"}, "ground_state": {"method": "r²SCAN+rVV10", "program": "dft", "energy_above_hull_meV_per_atom": 10, "magnetic_order": "ferromagnetic", "kind_of_order_is_decided_in_this_method": false}, "notes_on_the_results": {"notes": ["The fit is too poor for any of the figures below to be given as a value. Such a misfit comes from couplings of more than two spins, from orbitals that are filled differently in different orders, or from longer couplings than could be fitted.", "They are fitted to E = −Σ J e·e over pairs of unit vectors, so a positive J favours parallel spins. There are 4 couplings, out to 10.1 Å, which take in those of longer bonds. Of the couplings, 3 are too small to tell from none, and taken as none. The fit misses the energies by 0.06 meV per spin, where those energies span 0.49 meV per spin. The spins are Am 6.0 μB, by the orders' net moments. Spin–orbit coupling is left out, and the functional describes the f moments of Am badly, so what follows may be far from the truth.", "The chief couplings in meV, each with the first atom's number of such neighbours: Am–Am +0.20 (2 at 5.05 Å).", "All of one atom's couplings add up to: Am +0.39 meV.", "In the model this order is stable against every small turn, so no spiral, canting or other order lies lower.", "In a classical Monte Carlo (UppASD) it orders at 0.05 K, against 1.5 K in mean field. Its couplings of over a twentieth of the strongest join the spins only into chains. The Monte Carlo's figure then rests on what little holds the order together, and on the shape of the sample that was simulated, so it isn't given as a value. Whether and where the real crystal orders would also depend on quantum fluctuations and on the anisotropy, which is left out. The Curie–Weiss temperature is +1.5 K for these classical spins.", "Magnons, by UppASD's linear spin-wave theory without anisotropy: their band is 0.26 meV wide, and some spins twist almost freely, at least in one direction, so no stiffness is given for the long waves.", "The remaining notes are on the crystal's structure and ground state.", "The magnetic order is undecided, since the lowest states are too close to rank with confidence.", "The gap depends on the order: in r²SCAN+rVV10 and on the same k-points, another state, with opposed spins and no net moment, has a gap that is 0.06 eV wider."]}, "run_times": {"this_property": ["r²SCAN+rVV10 single point, 12 runs (spin-polarised): from 2.0 min (28 atoms, 36 k-points) to 12 min (56 atoms, 18 k-points) on 16 vCPUs, summing to 64 min.", "UppASD, classical Heisenberg Monte Carlo temperature scan with the model's ground state and spin waves (2 spins and 2 couplings per cell, supercells of some thousands of spins): 29 s on 16 vCPUs (AMD EPYC).", "Together these used 17 vCPU-hours."]}}